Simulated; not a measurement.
{"formula": "MgZr2Se4", "space_group": "P2/m", "property": "band gap", "method": {"name": "HSE06, without phonons or spin–orbit coupling", "program": "dft", "known_error": "In our tests HSE06 closed several narrow gaps, of up to 0.3 eV, and an optical one of 0.75 eV. A zero can also be false where the real crystal has a lower symmetry."}, "notes": ["The calculation keeps the crystal's symmetry, so it could miss a gap that needs orbitals or charges to order, or atoms to pair."], "values": {"band_gap_eV": 0.0}, "structure": {"cell": {"a": 6.455, "b": 3.773, "c": 6.585, "beta": 90.92}, "sites": [["Mg", "1a", 0, 0, 0], ["Zr", "1c", 0, 0, 0.5], ["Zr", "1h", 0.5, 0.5, 0.5], ["Se", "2m", 0.3336, 0, 0.2519], ["Se", "2n", 0.172, 0.5, 0.7581]], "relaxed_in": "r²SCAN", "starting_structure": "a calculated one from the Alexandria database"}, "ground_state": {"method": "r²SCAN", "program": "dft", "energy_above_hull_meV_per_atom": 54, "band_gap_eV": 0.0, "magnetic_order": "none"}, "run_times": {"this_property": ["HSE06 single point with band energies (7 atoms, 105 k-points, bands at 10 k-points): 22 s on 16 vCPUs (AMD EPYC)."]}}